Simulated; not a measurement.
{"formula": "V2MoCr3", "space_group": "Cmmm", "property": "optical response and colour of a metal", "method": {"name": "r²SCAN", "program": "dft", "known_error": "In our tests on 21 metals, its reflectance near 633 nm missed the measured one by 4 percentage points in the median, but by 19 to 28 in copper, TiN and AuAl₂, and in an earlier test by 38 in VN."}, "notes": ["The spectrum is that of independent particles, without local fields or spin–orbit coupling. The free electrons' damping isn't calculated, but taken as 0.1 eV. The transitions between bands are smeared by 0.1 eV, and their lifetimes, which would smooth peaks and dips, are left out.", "A reflectance is a flat surface's at normal incidence, and the colour is that of its mirror reflection in daylight. They and ε are means over polarisations. The film is free-standing and has that mean ε, and the sunlight is AM1.5G. The sphere is far smaller than the wavelength, and a value for a range is a mean over photon energy.", "These are the figures of the magnetic order that is given, and can change much with that order. The plasma energy and colour can be far off if the moments are false.", "The lowest plasmon is taken as the first energy at which ε₁ rises through zero with an ε₂ under 2, or under 5 if that zero is sharp. The strongest peak of energy loss can lie far higher. Over 8 eV ε₁ often grazes zero, so the plasmon can be many eV wide, and another zero could have counted. Its energy hasn't been tested against measurement.", "The remaining notes are on the crystal's structure and ground state.", "r²SCAN puts the magnetic metals Cr, Fe and Co too low in energy beside many of their compounds, so one that has been made can seem unstable, most of all where that element is among its competing phases.", "r²SCAN can give a metal moments that are too large, or that the real one lacks, and can choose the wrong order."], "structure": {"cell": {"a": 4.205, "b": 12.537, "c": 2.974}, "sites": [["V", "4i", 0, 0.3308, 0], ["Mo", "2a", 0, 0, 0], ["Cr", "2c", 0.5, 0, 0.5], ["Cr", "4j", 0, 0.1675, 0.5]], "relaxed_in": "r²SCAN", "starting_structure": "a calculated one from the Alexandria database"}, "values": {"unscreened_plasma_energy_of_free_electrons_eV": 5.71, "least_unscreened_plasma_energy_over_polarisations_eV": 5.2, "polarisation_of_plasmon_and_onset": "along c", "lowest_plasmon_eV": 10.68, "interband_onset_eV": null, "reflectance_percent": {"450 nm": 59, "550 nm": 59, "633 nm": 56, "650 nm": 56}, "permittivity_at_633_nm": {"ε1": 18, "ε2": 32}, "interband_ε2": {"0.5 eV": 39, "0.75 eV": 21, "1 eV": 22, "1.25 eV": 16, "1.5 eV": 17, "2 eV": 32, "3 eV": 31, "5 eV": 12}, "colour_CIELAB": {"L*": 81, "a*": -2, "b*": -1, "C*": 2}, "sunlight_absorbed_by_an_opaque_piece_percent": 41, "daylight_through_a_10_nm_film_percent": 12, "width_of_hyperbolic_range_eV": 0.0, "absorption_of_a_small_sphere_in_water_um2_per_um3": {"400 to 700 nm": 7.0, "700 to 1350 nm": 5.0}, "mean_interband_ε2_from_800_to_2500_nm": 21}, "ground_state": {"method": "r²SCAN", "program": "dft", "energy_above_hull_meV_per_atom": 99, "magnetic_order": "ferrimagnetic"}, "notes_on_the_results": {"notes": ["The free electrons' plasma energy is 5.71 eV (5.7 along a, 5.2 along b and 6.2 along c). The plasmon is given for light polarised along c, where the crystal conducts best. That polarisation's ε₁ first rises through zero at 1.24 eV, but with an ε₂ of 19 that is too damped to count as a plasmon. The lowest zero that is sharp, or has little loss, is the plasmon at 10.68 eV.", "Up to 8 eV, the mean ε₂ of the transitions between bands has local peaks of 35 at 2.4 eV and 4.3 at 7.4 eV. For light polarised along c, the ε₂ of the transitions between bands is already over 1 at 0.3 eV, the lowest energy that is looked at, so no onset is given. A clear window, in which it stays under 1 just above the plasmon, is looked for only where the plasmon lies under 5 eV.", "Between 0.5 and 5 eV, a small sphere of it in water absorbs with its most prominent peak at 1.25 eV, where its cross-section for each volume is 7.3 μm² per μm³ and ε is 1.6 + 16i for the polarisation that absorbs most. By 5 eV that cross-section has risen further, to 30. The sphere's plasmon needs ε₁ near −3.5 and a small ε₂.", "From 3.20 eV to 3.30 eV, ε₁ is negative for one polarisation and positive for another. But to count as hyperbolic it has to be larger in size than ε₂ in both, and no such range is 0.05 eV wide. Within that stretch it comes nearest at 3.26 eV, where ε is 0.22 + 33i along a, 1.4 + 34i along b and −1.5 + 33i along c."]}, "run_times": {"this_property": ["r²SCAN single point with independent-particle optics (6 atoms, 1,056 k-points, 528-point k-mesh for the optics, 99 bands, k·p interpolation between the k-points, spin-polarised): 2.1 min on 4 vCPUs (AMD EPYC)."]}}